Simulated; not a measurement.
{"series": "surface segregation, as the dopant changes (its sublattice: cation sites; crystal: GaN; face: (0001); cover: H; with one top atom in four uncovered)", "what_changes": "the dopant", "about": "These values are gathered from the members' own records, and the series may have further members that aren't given here. A pair of members is compared in the methods that have both. The methods disagree on it if two put it in opposite orders, each by more than any stated margin, and it's otherwise too close to tell if one is within that margin. Signs are counted likewise. A percentage is null where the mean size is within the margin. Agreement between methods doesn't show that they're right.", "quantities": [{"quantity": "the segregation energy from a deep layer to the lowest site in the outermost layer of the atoms that it replaces, with any cover left in place, in eV", "methods_and_checks": ["Plane-wave PAW DFT on slabs in the DFT code, with no zero-point terms. The structures were relaxed with r²SCAN+rVV10, and any other method is a single point on those. This sort of step missed our check against measurements. Against 6 measured segregation enthalpies on Si(001) and Ge(001), r²SCAN+rVV10 was off by 0.29 eV on average (53% of their mean size), and too low in 4. On the same structures the error was 0.30 eV (53%) in HSE06-D3(BJ), 0.26 eV (47%) in rev-vdW-DF2, 0.28 eV (51%) in RPBE. Of 9 differences over 0.3 eV between those cases, r²SCAN+rVV10 had the right sign in 8, and was off by 0.39 eV (72%) on average. The references are all one laboratory's, from growth that may not have reached equilibrium, and no compound was checked. RPBE has no dispersion term, so can put a state that dispersion binds, as it does a large adsorbed molecule, far too high. The methods' agreement is therefore also counted without it. "], "members": [{"member": "Al", "r²SCAN+rVV10": 0.33, "HSE06-D3(BJ)": 0.34, "rev-vdW-DF2": 0.36, "RPBE": 0.39, "ωB97M-V": 0.31}, {"member": "B", "r²SCAN+rVV10": -1.04, "HSE06-D3(BJ)": -1.08, "rev-vdW-DF2": -0.97, "RPBE": -1.1, "ωB97M-V": -1.07}, {"member": "Be", "note": "Its own record lists a doubt.", "r²SCAN+rVV10": -0.56, "HSE06-D3(BJ)": -0.6, "rev-vdW-DF2": -0.54, "RPBE": -0.59}, {"member": "Ca", "note": "Its own record lists a doubt. The program warned of one of its states in HSE06-D3(BJ).", "r²SCAN+rVV10": -1.85, "HSE06-D3(BJ)": -1.84, "rev-vdW-DF2": -1.68, "RPBE": -1.69}, {"member": "Ge", "note": "Its own record lists a doubt. Its deep reference's carrier is trapped far from the dopant, so the value depends on that depth.", "r²SCAN+rVV10": -1.04, "HSE06-D3(BJ)": -1.09, "rev-vdW-DF2": -0.92, "RPBE": -0.88}, {"member": "In", "r²SCAN+rVV10": -0.43, "HSE06-D3(BJ)": -0.41, "rev-vdW-DF2": -0.42, "RPBE": -0.44, "ωB97M-V": -0.45}, {"member": "Mg", "note": "Its own record lists a doubt.", "r²SCAN+rVV10": -0.33, "HSE06-D3(BJ)": -0.29, "rev-vdW-DF2": -0.32, "RPBE": -0.24}, {"member": "Sc", "r²SCAN+rVV10": -0.37, "HSE06-D3(BJ)": -0.22, "rev-vdW-DF2": -0.3, "RPBE": -0.31, "ωB97M-V": -0.31}, {"member": "Si", "note": "Its own record lists a doubt. Its deep reference's carrier is trapped far from the dopant, so the value depends on that depth.", "r²SCAN+rVV10": -0.54, "HSE06-D3(BJ)": -0.62, "rev-vdW-DF2": -0.43, "RPBE": -0.43}, {"member": "Sn", "note": "Its own record lists a doubt. Its deep reference's carrier is trapped far from the dopant, so the value depends on that depth.", "r²SCAN+rVV10": -1.73, "HSE06-D3(BJ)": -1.78, "rev-vdW-DF2": -1.56, "RPBE": -1.48}, {"member": "Y", "note": "Its own record lists a doubt.", "r²SCAN+rVV10": -1.46, "HSE06-D3(BJ)": -1.3, "rev-vdW-DF2": -1.3, "RPBE": -1.29, "ωB97M-V": -1.49}, {"member": "Zn", "note": "Its own record lists a doubt.", "r²SCAN+rVV10": -0.52, "HSE06-D3(BJ)": -0.59, "rev-vdW-DF2": -0.51, "RPBE": -0.51}], "agreement": {"margin": 0.03, "all methods but RPBE": {"on_each_member's_sign": {"agree": 12, "disagree": 0}, "on_each_pair's_order": {"agree": 60, "disagree": 1, "too_close_to_tell": 5}}, "all methods": {"on_each_member's_sign": {"agree": 12, "disagree": 0}, "on_each_pair's_order": {"agree": 60, "disagree": 1, "too_close_to_tell": 5}}, "HSE06-D3(BJ) against r²SCAN+rVV10": {"on_each_member's_sign": {"agree": 12, "disagree": 0}, "on_each_pair's_order": {"agree": 61, "disagree": 1, "too_close_to_tell": 4}, "mean_difference": 0.005, "mean_absolute_difference_as_percent_of_the_mean_size": 7.1, "mean_absolute_difference_in_changes_between_members_as_percent_of_their_mean_size": 11.9}, "rev-vdW-DF2 against r²SCAN+rVV10": {"on_each_member's_sign": {"agree": 12, "disagree": 0}, "on_each_pair's_order": {"agree": 60, "disagree": 0, "too_close_to_tell": 6}, "mean_difference": 0.0792, "mean_absolute_difference_as_percent_of_the_mean_size": 9.3, "mean_absolute_difference_in_changes_between_members_as_percent_of_their_mean_size": 10.2}, "ωB97M-V against r²SCAN+rVV10": {"on_each_member's_sign": {"agree": 5, "disagree": 0}, "on_each_pair's_order": {"agree": 10, "disagree": 0}, "mean_difference": -0.008, "mean_absolute_difference_as_percent_of_the_mean_size": 4.4, "mean_absolute_difference_in_changes_between_members_as_percent_of_their_mean_size": 4.5}, "RPBE against r²SCAN+rVV10": {"on_each_member's_sign": {"agree": 12, "disagree": 0}, "on_each_pair's_order": {"agree": 62, "disagree": 0, "too_close_to_tell": 4}, "mean_difference": 0.0808, "mean_absolute_difference_as_percent_of_the_mean_size": 11.5, "mean_absolute_difference_in_changes_between_members_as_percent_of_their_mean_size": 15.0}}}, {"quantity": "the segregation energy from a deep layer to the lowest site in the second outermost layer of the atoms that it replaces, with any cover left in place, in eV", "methods_and_checks": ["Plane-wave PAW DFT on slabs in the DFT code, with no zero-point terms. The structures were relaxed with r²SCAN+rVV10, and any other method is a single point on those. This sort of step missed our check against measurements. Against 6 measured segregation enthalpies on Si(001) and Ge(001), r²SCAN+rVV10 was off by 0.29 eV on average (53% of their mean size), and too low in 4. On the same structures the error was 0.30 eV (53%) in HSE06-D3(BJ), 0.26 eV (47%) in rev-vdW-DF2, 0.28 eV (51%) in RPBE. Of 9 differences over 0.3 eV between those cases, r²SCAN+rVV10 had the right sign in 8, and was off by 0.39 eV (72%) on average. The references are all one laboratory's, from growth that may not have reached equilibrium, and no compound was checked. RPBE has no dispersion term, so can put a state that dispersion binds, as it does a large adsorbed molecule, far too high. The methods' agreement is therefore also counted without it. "], "members": [{"member": "Al", "r²SCAN+rVV10": 0.01, "HSE06-D3(BJ)": 0.0, "rev-vdW-DF2": 0.01, "RPBE": 0.0, "ωB97M-V": 0.0}, {"member": "B", "r²SCAN+rVV10": -0.2, "HSE06-D3(BJ)": -0.22, "rev-vdW-DF2": -0.2, "RPBE": -0.22, "ωB97M-V": -0.2}, {"member": "Be", "note": "Its own record lists a doubt.", "r²SCAN+rVV10": -0.04, "HSE06-D3(BJ)": -0.06, "rev-vdW-DF2": -0.04, "RPBE": -0.05}, {"member": "Ca", "note": "Its own record lists a doubt. The program warned of one of its states in HSE06-D3(BJ).", "r²SCAN+rVV10": -0.14, "HSE06-D3(BJ)": -0.54, "rev-vdW-DF2": 0.05, "RPBE": 0.01}, {"member": "Ge", "note": "Its own record lists a doubt. Its deep reference's carrier is trapped far from the dopant, so the value depends on that depth.", "r²SCAN+rVV10": -0.44, "HSE06-D3(BJ)": -0.49, "rev-vdW-DF2": -0.38, "RPBE": -0.35}, {"member": "In", "r²SCAN+rVV10": 0.01, "HSE06-D3(BJ)": 0.02, "rev-vdW-DF2": -0.01, "RPBE": -0.04, "ωB97M-V": 0.01}, {"member": "Mg", "note": "Its own record lists a doubt.", "r²SCAN+rVV10": 0.05, "HSE06-D3(BJ)": 0.07, "rev-vdW-DF2": 0.0, "RPBE": -0.01}, {"member": "Sc", "r²SCAN+rVV10": 0.04, "HSE06-D3(BJ)": 0.07, "rev-vdW-DF2": 0.02, "RPBE": 0.02, "ωB97M-V": 0.05}, {"member": "Si", "note": "Its own record lists a doubt. Its deep reference's carrier is trapped far from the dopant, so the value depends on that depth.", "r²SCAN+rVV10": -0.51, "HSE06-D3(BJ)": -0.56, "rev-vdW-DF2": -0.45, "RPBE": -0.44}, {"member": "Sn", "note": "Its own record lists a doubt. Its deep reference's carrier is trapped far from the dopant, so the value depends on that depth.", "r²SCAN+rVV10": -0.43, "HSE06-D3(BJ)": -0.46, "rev-vdW-DF2": -0.37, "RPBE": -0.34}, {"member": "Y", "note": "Its own record lists a doubt.", "r²SCAN+rVV10": 0.04, "HSE06-D3(BJ)": 0.07, "rev-vdW-DF2": 0.0, "RPBE": -0.05, "ωB97M-V": 0.02}, {"member": "Zn", "note": "Its own record lists a doubt. The program warned of one of its states in HSE06-D3(BJ).", "r²SCAN+rVV10": 0.01, "HSE06-D3(BJ)": 0.01, "rev-vdW-DF2": -0.01, "RPBE": -0.03}], "agreement": {"margin": 0.03, "all methods but RPBE": {"on_each_member's_sign": {"agree": 5, "disagree": 1, "too_close_to_tell": 6}, "on_each_pair's_order": {"agree": 37, "disagree": 9, "too_close_to_tell": 20}}, "all methods": {"on_each_member's_sign": {"agree": 5, "disagree": 2, "too_close_to_tell": 5}, "on_each_pair's_order": {"agree": 36, "disagree": 10, "too_close_to_tell": 20}}, "HSE06-D3(BJ) against r²SCAN+rVV10": {"on_each_member's_sign": {"agree": 9, "disagree": 0, "too_close_to_tell": 3}, "on_each_pair's_order": {"agree": 49, "disagree": 3, "too_close_to_tell": 14}, "mean_difference": -0.0408, "mean_absolute_difference_as_percent_of_the_mean_size": 34.9, "mean_absolute_difference_in_changes_between_members_as_percent_of_their_mean_size": 40.5}, "rev-vdW-DF2 against r²SCAN+rVV10": {"on_each_member's_sign": {"agree": 5, "disagree": 1, "too_close_to_tell": 6}, "on_each_pair's_order": {"agree": 41, "disagree": 6, "too_close_to_tell": 19}, "mean_difference": 0.0183, "mean_absolute_difference_as_percent_of_the_mean_size": 27.1, "mean_absolute_difference_in_changes_between_members_as_percent_of_their_mean_size": 29.8}, "ωB97M-V against r²SCAN+rVV10": {"on_each_member's_sign": {"agree": 2, "disagree": 0, "too_close_to_tell": 3}, "on_each_pair's_order": {"agree": 4, "disagree": 0, "too_close_to_tell": 6}, "mean_difference": -0.004, "mean_absolute_difference_as_percent_of_the_mean_size": 13.3, "mean_absolute_difference_in_changes_between_members_as_percent_of_their_mean_size": 13.7}, "RPBE against r²SCAN+rVV10": {"on_each_member's_sign": {"agree": 5, "disagree": 1, "too_close_to_tell": 6}, "on_each_pair's_order": {"agree": 40, "disagree": 4, "too_close_to_tell": 22}, "mean_difference": 0.00833, "mean_absolute_difference_as_percent_of_the_mean_size": 36.5, "mean_absolute_difference_in_changes_between_members_as_percent_of_their_mean_size": 36.3}}}]}